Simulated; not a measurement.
{"formula": "C7H20ClO2PSi2", "space_group": "P-1", "property": "band gap under pressure", "method": {"name": "r²SCAN+rVV10, from cells of slightly less and more volume with the shape and atoms relaxed, at 0 K", "program": "dft", "known_error": "In our tests of r²SCAN on nine mostly stiff crystals without moments, the gap's dE/d ln V was on average 1.0 eV from the measured one and its dE/dP 7 meV per GPa, though a soft crystal's error per GPa can be many times that."}, "notes": ["Its molecules, chains or layers are only weakly bound to one another, so the modulus, and any slope per GPa, is rough.", "The remaining notes are on the crystal's structure and ground state.", "In a crystal of molecules, the gap in r²SCAN+rVV10 was typically 35 to 45% narrower than by G₀W₀ in our tests."], "values": {"gap_slope_with_pressure_meV_per_GPa": 271, "gap_slope_with_log_volume_eV": -2.05, "least_direct_gap_slope_with_log_volume_eV": -2.09, "hydrostatic_bulk_modulus_GPa": 7.6}, "structure": {"cell": {"a": 6.546, "b": 8.668, "c": 12.371, "alpha": 76.33, "beta": 75.98, "gamma": 73.67}, "sites": [["H", "2i", -0.0186, 0.0858, 0.3595], ["H", "2i", 0.019, 0.1326, 0.8209], ["H", "2i", 0.0301, 0.7244, 1.0007], ["H", "2i", 0.0685, 0.2237, 0.676], ["H", "2i", 0.1187, 0.0746, 0.0385], ["H", "2i", 0.1337, 0.6705, 0.2261], ["H", "2i", 0.1305, 0.5055, 0.7238], ["H", "2i", 0.1524, 0.8603, 0.8916], ["H", "2i", 0.204, 0.4935, 0.8543], ["H", "2i", 0.2934, 0.44, 0.0371], ["H", "2i", 0.2574, 0.7267, 0.4787], ["H", "2i", 0.2938, 0.6312, 0.7343], ["H", "2i", 0.3864, 0.3887, 0.1664], ["H", "2i", 0.3892, 0.058, 0.8348], ["H", "2i", 0.3765, 0.9547, 0.6003], ["H", "2i", 0.4399, 0.9388, 0.075], ["H", "2i", 0.4637, 0.2462, 0.0743], ["H", "2i", 0.445, 0.6117, 0.3811], ["H", "2i", 0.4132, 0.2459, 0.8559], ["H", "2i", 0.5142, 0.7702, 0.4199], ["Si", "2i", 0.084, 0.2588, 0.1769], ["Si", "2i", 0.2697, 0.8733, 0.2779], ["C", "2i", 0.0001, 0.8232, 0.9284], ["C", "2i", 0.0576, 0.791, 0.2488], ["C", "2i", 0.1404, 0.093, 0.306], ["C", "2i", 0.1569, 0.5772, 0.7784], ["C", "2i", 0.3296, 0.3406, 0.1081], ["C", "2i", 0.3808, 0.7344, 0.4016], ["C", "2i", 0.4974, 0.8786, 0.1536], ["P", "2i", 0.2798, 0.1303, 0.398], ["O", "2i", 0.2367, 0.0407, 0.5168], ["O", "2i", 0.4757, 0.8974, 0.6585], ["Cl", "2i", 0.1873, 0.3741, 0.4082]], "relaxed_in": "r²SCAN+rVV10", "starting_structure": "a measured one from the Crystallography Open Database"}, "ground_state": {"method": "r²SCAN+rVV10", "program": "dft", "energy_above_hull_meV_per_atom": 116, "band_gap_eV": 6.18, "magnetic_order": "none"}, "notes_on_the_results": {"notes": ["With 2% less and more volume (steps of 0.02 in ln V), and the shape and atoms relaxed, the pressure changes by +0.17 and −0.14 GPa, which is a bulk modulus of 7.6 GPa. Each 1% of volume changes a by 0.61%, b by 0.17% and c by 0.23%, and the angles too.", "The r²SCAN+rVV10 gap changes by +40 meV when squeezed and by −42 meV when stretched, so dE/d ln V is −2.05 eV and dE/dP is 271.1 meV per GPa.", "The least direct gap changes by +41 meV when squeezed and by −42 meV when stretched, so its dE/d ln V is −2.09 eV and its dE/dP is 276.6 meV per GPa.", "The remaining notes are on the crystal's structure and ground state.", "Its volume ends 6% smaller than in the measured structure from which it began. The calculation leaves out thermal and zero-point expansion."]}, "run_times": {"this_property": ["r²SCAN+rVV10 relaxation in a fixed cell, 11 runs (66 atoms, 72 k-points): from 46 s (2 steps) to 2.0 min (8 steps) on 16 vCPUs, summing to 17 min.", "r²SCAN+rVV10 single point with band energies, 3 runs (66 atoms, 18 k-points, bands at 37 k-points): 26 to 28 s each on 16 vCPUs (Intel Xeon), summing to 81 s.", "Together these used 4.8 vCPU-hours."]}}